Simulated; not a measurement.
{"formula": "AlRhSe3", "space_group": "Pnma", "property": "relaxed structure and formation energy", "method": {"name": "r²SCAN", "program": "dft", "known_error": "On compounds other than oxides and halides in our tests, it missed measured formation enthalpies by 0.06 eV per atom and volumes by 1.6% on average. Its competing phases and elements may have used any of our builds. Put on one zero, their energies agreed within 0.13 meV per atom in nine of ten, but about one magnetic run in fifty ended in another state."}, "notes": ["A learned potential took the relaxation's first steps, and DFT finished it. No distortion of lower symmetry was looked for, except any that an order of spins or orbitals brings, so the crystal may be unstable against one.", "The hull is built from a list of measured and predicted phases of these elements, in the same method. Most of those were relaxed by a learned potential and then loosely by DFT, which in a few left the potential's cell as it was.", "In our tests the cohesive energies of 22 transition metals missed by 0.4 eV per atom on average, and a compound carries its elements' errors in proportion.", "A label such as Se1 counts that element's sites, in the structure's order.", "The formation energy is relative to fcc Al, fcc Rh and trigonal Se.", "Our list of phases has no other structure of this formula, so none was compared.", "The gap in r²SCAN is typically 20 to 30% too narrow, by our tests."], "values": {"formation_energy_eV_per_atom": -0.761, "energy_above_hull_meV_per_atom": 2, "cohesive_energy_eV_per_atom": 4.08, "band_gap_eV": 1.37, "gap_is_direct": true, "least_direct_gap_eV": 1.37, "density_g_per_cm3": 5.16, "volume_Å3_per_atom": 23.61, "magnetic_order": "none", "dimensions_of_bonding": 3, "is_polar": false, "nearest_neighbours_Å": {"Al–Se": 2.36, "Rh–Se": 2.5}, "neighbours": {"Al": "4 Se (1 at 2.36, 2 at 2.39 and 1 at 2.43 Å) [AlSe₄ tetrahedron, angles 101 to 119°]", "Rh": "6 Se (3 at 2.50, 2 at 2.54 and 1 at 2.57 Å) [RhSe₆ octahedron, angles 82 to 98°]", "Se1": "1 Al at 2.36 Å and 2 Rh at 2.54 Å", "Se2": "2 Al at 2.39 Å and 1 Rh at 2.57 Å", "Se3": "1 Al at 2.43 Å and 3 Rh at 2.50 Å"}, "shortest_distances_of_other_pairs_Å": {"Al–Rh": 3.3, "Al–Al": 3.77, "Rh–Rh": 3.77}, "lowest_mixture_of_other_formulas": [{"formula": "RhSe2", "space_group": "Pnma", "share_of_atoms": 0.514, "formation_energy_eV_per_atom": -0.517, "structure_is_from": "the Materials Project"}, {"formula": "Al2Se3", "space_group": "Cc", "share_of_atoms": 0.429, "formation_energy_eV_per_atom": -1.006, "structure_is_from": "the Materials Project"}, {"formula": "RhAl", "space_group": "Pm-3m", "share_of_atoms": 0.057, "formation_energy_eV_per_atom": -1.167, "structure_is_from": "the Materials Project"}], "energy_above_that_mixture_meV_per_atom": 2}, "structure": {"cell": {"a": 10.104, "b": 3.773, "c": 12.385}, "sites": [["Al", "4c", 0.2363, 0.25, 0.2066], ["Rh", "4c", 0.4062, 0.25, 0.8918], ["Se", "4c", 0.2624, 0.25, 0.396], ["Se", "4c", 0.4056, 0.25, 0.6839], ["Se", "4c", 0.4322, 0.25, 0.0925]], "relaxed_in": "r²SCAN", "before_relaxation": {"source": "a guess, made by putting other elements into another crystal's structure, and relaxing or resizing it with learned potentials", "space_group": "Pnma", "cell": {"a": 10.046, "b": 3.776, "c": 12.323}, "sites": [["Al", "4c", 0.2356, 0.25, 0.2068], ["Rh", "4c", 0.4048, 0.25, 0.8926], ["Se", "4c", 0.2667, 0.25, 0.3962], ["Se", "4c", 0.4059, 0.25, 0.6815], ["Se", "4c", 0.4332, 0.25, 0.0931]]}}, "notes_on_the_results": {"notes": ["Through its 4 Se, Al shares edges with 2 Rh, and corners with 2 Al (Al–Se–Al 104°) and 3 Rh. Through its 6 Se, Rh shares edges with 2 Al and 4 Rh, and corners with 3 Al.", "The relaxed crystal is itself among the listed phases, one built by analogy with a form of GaRhSe₃.", "No moments survive from a start with parallel spins.", "The band gap is direct, at Γ."]}, "run_times": {"relaxation_and_ground_state": ["The learned potential PET-MAD, first guess at the structure, which DFT may not use (20 atoms): 21 s on 4 vCPUs (AMD EPYC).", "r²SCAN single point, 2 runs (20 atoms): 28 s (20 k-points, spin-polarised) and 35 s (84 k-points) on 4 vCPUs (AMD EPYC).", "r²SCAN relaxation (20 atoms, 20 k-points, 7 steps): 36 s on 4 vCPUs (AMD EPYC).", "r²SCAN single point with band energies, 2 runs (20 atoms, 20 k-points): 12 s (bands at 24 k-points) and 17 s (bands at 62 k-points) on 16 vCPUs (AMD EPYC).", "r²SCAN single point with band energies (20 atoms, 20 k-points, bands at 10 k-points): 28 s on 4 vCPUs (AMD EPYC).", "Together these used 18 vCPU-minutes."]}}